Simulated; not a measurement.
{"series": "Ions by the loss of OEt from Si(OEt)2X2, in the gas", "what_changes": "the ligand X", "about": "These values are gathered from the members' own records, and the series may have further members that aren't given here. A pair of members is compared in the methods that have both. The methods disagree on it if two put it in opposite orders, each by more than any stated margin, and it's otherwise too close to tell if one is within that margin. Signs are counted likewise. A percentage is null where the mean size is within the margin. Agreement between methods doesn't show that they're right.", "quantities": [{"quantity": "the threshold at 0 K of dissociative attachment, with the electron on what is lost, in eV", "methods_and_checks": ["A threshold is the least energy that an electron has to bring for the parts at rest, with no barrier or resonance calculated, and a negative one means that the step gives out energy. Single points in PySCF, in a triple-zeta basis with diffuse functions (quadruple zeta for CCSD(T)), on ωB97X-D3(BJ) structures, with a shared spin–orbit shift and, unless the value is vertical, zero-point energy. A member may never have been made. Each ion has the lowest form that any start reached. Other isomers weren't searched for, and may lie lower. Thresholds of attachment aren't checked against measurements."], "members": [{"member": "e⁻ + SiH2(OEt)2 → SiH2(OEt) + OEt⁻ (X = H)", "ωB97M-V": 3.46, "PBE0-D3(BJ)": 3.24, "r²SCAN-D4": 3.16, "B2GP-PLYP-D3(BJ)": 3.4, "CCSD(T)": 3.45}, {"member": "e⁻ + SiMe2(OEt)2 → SiMe2(OEt) + OEt⁻ (X = Me)", "ωB97M-V": 3.65, "PBE0-D3(BJ)": 3.39, "r²SCAN-D4": 3.32, "B2GP-PLYP-D3(BJ)": 3.55, "CCSD(T)": 3.61}, {"member": "e⁻ + Si(OH)2(OEt)2 → Si(OH)2(OEt) + OEt⁻ (X = OH, hydroxo)", "ωB97M-V": 3.77, "PBE0-D3(BJ)": 3.52, "r²SCAN-D4": 3.43, "B2GP-PLYP-D3(BJ)": 3.68, "CCSD(T)": 3.75}], "agreement": {"margin": 0.05, "all methods": {"on_each_member's_sign": {"agree": 3, "disagree": 0}, "on_each_pair's_order": {"agree": 3, "disagree": 0}}, "PBE0-D3(BJ) against ωB97M-V": {"on_each_member's_sign": {"agree": 3, "disagree": 0}, "on_each_pair's_order": {"agree": 3, "disagree": 0}, "mean_difference": -0.243, "mean_absolute_difference_as_percent_of_the_mean_size": 6.7, "mean_absolute_difference_in_changes_between_members_as_percent_of_their_mean_size": 12.9}, "r²SCAN-D4 against ωB97M-V": {"on_each_member's_sign": {"agree": 3, "disagree": 0}, "on_each_pair's_order": {"agree": 3, "disagree": 0}, "mean_difference": -0.323, "mean_absolute_difference_as_percent_of_the_mean_size": 8.9, "mean_absolute_difference_in_changes_between_members_as_percent_of_their_mean_size": 12.9}, "B2GP-PLYP-D3(BJ) against ωB97M-V": {"on_each_member's_sign": {"agree": 3, "disagree": 0}, "on_each_pair's_order": {"agree": 3, "disagree": 0}, "mean_difference": -0.0833, "mean_absolute_difference_as_percent_of_the_mean_size": 2.3, "mean_absolute_difference_in_changes_between_members_as_percent_of_their_mean_size": 12.9}, "CCSD(T) against ωB97M-V": {"on_each_member's_sign": {"agree": 3, "disagree": 0}, "on_each_pair's_order": {"agree": 3, "disagree": 0}, "mean_difference": -0.0233, "mean_absolute_difference_as_percent_of_the_mean_size": 0.6, "mean_absolute_difference_in_changes_between_members_as_percent_of_their_mean_size": 9.7}}}, {"quantity": "the threshold at 0 K of dissociative ionisation, in eV", "methods_and_checks": ["A threshold is the least energy that an electron has to bring for the parts at rest, with no barrier or resonance calculated, and a negative one means that the step gives out energy. Single points in PySCF, in a triple-zeta basis with diffuse functions (quadruple zeta for CCSD(T)), on ωB97X-D3(BJ) structures, with a shared spin–orbit shift and, unless the value is vertical, zero-point energy. A member may never have been made. Each ion has the lowest form that any start reached. Other isomers weren't searched for, and may lie lower. The check that follows covers only the members that are marked as within it. On 16 measured thresholds of dissociative ionisation (of halomethanes, three hydrides and three carbonyls), ωB97M-V is off by a mean of 0.25 eV (2.1%), which passes the limit of 3% that was set beforehand, as do its trends."], "members": [{"member": "e⁻ + SiH2(OEt)2 → SiH2(OEt)⁺ + OEt + 2 e⁻ (X = H)", "note": "OEt keeps 1 imaginary mode, of up to 64i cm⁻¹, which pushing the atoms that way didn't remove.", "ωB97M-V": 11.78, "PBE0-D3(BJ)": 11.69, "r²SCAN-D4": 11.69, "B2GP-PLYP-D3(BJ)": 11.82, "CCSD(T)": 11.97}, {"member": "e⁻ + SiMe2(OEt)2 → SiMe2(OEt)⁺ + OEt + 2 e⁻ (X = Me)", "note": "OEt keeps 1 imaginary mode, of up to 64i cm⁻¹, which pushing the atoms that way didn't remove.", "ωB97M-V": 10.95, "PBE0-D3(BJ)": 10.79, "r²SCAN-D4": 10.8, "B2GP-PLYP-D3(BJ)": 10.99, "CCSD(T)": 11.18}, {"member": "e⁻ + Si(OH)2(OEt)2 → Si(OH)2(OEt)⁺ + OEt + 2 e⁻ (X = OH, hydroxo)", "note": "OEt keeps 1 imaginary mode, of up to 64i cm⁻¹, which pushing the atoms that way didn't remove.", "ωB97M-V": 11.56, "PBE0-D3(BJ)": 11.43, "r²SCAN-D4": 11.42, "B2GP-PLYP-D3(BJ)": 11.59, "CCSD(T)": 11.75}], "agreement": {"margin": 0.05, "all methods": {"on_each_member's_sign": {"agree": 3, "disagree": 0}, "on_each_pair's_order": {"agree": 3, "disagree": 0}}, "PBE0-D3(BJ) against ωB97M-V": {"on_each_member's_sign": {"agree": 3, "disagree": 0}, "on_each_pair's_order": {"agree": 3, "disagree": 0}, "mean_difference": -0.127, "mean_absolute_difference_as_percent_of_the_mean_size": 1.1, "mean_absolute_difference_in_changes_between_members_as_percent_of_their_mean_size": 8.4}, "r²SCAN-D4 against ωB97M-V": {"on_each_member's_sign": {"agree": 3, "disagree": 0}, "on_each_pair's_order": {"agree": 3, "disagree": 0}, "mean_difference": -0.127, "mean_absolute_difference_as_percent_of_the_mean_size": 1.1, "mean_absolute_difference_in_changes_between_members_as_percent_of_their_mean_size": 7.2}, "B2GP-PLYP-D3(BJ) against ωB97M-V": {"on_each_member's_sign": {"agree": 3, "disagree": 0}, "on_each_pair's_order": {"agree": 3, "disagree": 0}, "mean_difference": 0.0367, "mean_absolute_difference_as_percent_of_the_mean_size": 0.3, "mean_absolute_difference_in_changes_between_members_as_percent_of_their_mean_size": 1.2}, "CCSD(T) against ωB97M-V": {"on_each_member's_sign": {"agree": 3, "disagree": 0}, "on_each_pair's_order": {"agree": 3, "disagree": 0}, "mean_difference": 0.203, "mean_absolute_difference_as_percent_of_the_mean_size": 1.8, "mean_absolute_difference_in_changes_between_members_as_percent_of_their_mean_size": 4.8}}}, {"quantity": "the threshold at 0 K of dissociative attachment, with the electron on what remains, in eV", "methods_and_checks": ["A threshold is the least energy that an electron has to bring for the parts at rest, with no barrier or resonance calculated, and a negative one means that the step gives out energy. Single points in PySCF, in a triple-zeta basis with diffuse functions (quadruple zeta for CCSD(T)), on ωB97X-D3(BJ) structures, with a shared spin–orbit shift and, unless the value is vertical, zero-point energy. A member may never have been made. Each ion has the lowest form that any start reached. Other isomers weren't searched for, and may lie lower. Thresholds of attachment aren't checked against measurements."], "members": [{"member": "e⁻ + SiH2(OEt)2 → SiH2(OEt)⁻ + OEt (X = H)", "note": "OEt keeps 1 imaginary mode, of up to 64i cm⁻¹, which pushing the atoms that way didn't remove.", "ωB97M-V": 3.62, "PBE0-D3(BJ)": 3.48, "r²SCAN-D4": 3.49, "B2GP-PLYP-D3(BJ)": 3.83, "CCSD(T)": 3.78}, {"member": "e⁻ + SiMe2(OEt)2 → SiMe2(OEt)⁻ + OEt (X = Me)", "note": "OEt keeps 1 imaginary mode, of up to 64i cm⁻¹, which pushing the atoms that way didn't remove.", "ωB97M-V": 4.16, "PBE0-D3(BJ)": 4.02, "r²SCAN-D4": 4.02, "B2GP-PLYP-D3(BJ)": 4.29, "CCSD(T)": 4.25}, {"member": "e⁻ + Si(OH)2(OEt)2 → Si(OH)2(OEt)⁻ + OEt (X = OH, hydroxo)", "note": "OEt keeps 1 imaginary mode, of up to 64i cm⁻¹, which pushing the atoms that way didn't remove.", "ωB97M-V": 3.82, "PBE0-D3(BJ)": 3.72, "r²SCAN-D4": 3.77, "B2GP-PLYP-D3(BJ)": 4.0, "CCSD(T)": 4.0}], "agreement": {"margin": 0.05, "all methods": {"on_each_member's_sign": {"agree": 3, "disagree": 0}, "on_each_pair's_order": {"agree": 3, "disagree": 0}}, "PBE0-D3(BJ) against ωB97M-V": {"on_each_member's_sign": {"agree": 3, "disagree": 0}, "on_each_pair's_order": {"agree": 3, "disagree": 0}, "mean_difference": -0.127, "mean_absolute_difference_as_percent_of_the_mean_size": 3.3, "mean_absolute_difference_in_changes_between_members_as_percent_of_their_mean_size": 7.4}, "r²SCAN-D4 against ωB97M-V": {"on_each_member's_sign": {"agree": 3, "disagree": 0}, "on_each_pair's_order": {"agree": 3, "disagree": 0}, "mean_difference": -0.107, "mean_absolute_difference_as_percent_of_the_mean_size": 2.8, "mean_absolute_difference_in_changes_between_members_as_percent_of_their_mean_size": 16.7}, "B2GP-PLYP-D3(BJ) against ωB97M-V": {"on_each_member's_sign": {"agree": 3, "disagree": 0}, "on_each_pair's_order": {"agree": 3, "disagree": 0}, "mean_difference": 0.173, "mean_absolute_difference_as_percent_of_the_mean_size": 4.5, "mean_absolute_difference_in_changes_between_members_as_percent_of_their_mean_size": 14.8}, "CCSD(T) against ωB97M-V": {"on_each_member's_sign": {"agree": 3, "disagree": 0}, "on_each_pair's_order": {"agree": 3, "disagree": 0}, "mean_difference": 0.143, "mean_absolute_difference_as_percent_of_the_mean_size": 3.7, "mean_absolute_difference_in_changes_between_members_as_percent_of_their_mean_size": 16.7}}}]}